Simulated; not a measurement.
{"material": "amorphous SiO₂/largely crystalline HfO₂ with an oxide layer of 75% Gd and 25% Dy", "family": "dipole layers between amorphous silica and largely crystalline hafnia", "design": {"dopant": "Dy", "codopant": "Gd", "share": 75}, "added_cations_1e14_per_cm2": {"Dy": 1.81, "Gd": 5.44}, "method": "Learned potentials made this structure. NEP89 quenched the two films, and PET-MAD relaxed them, and then, with every mass set to 25 u, melted the middle of the stack at 5000 K, held it at 3200 K for 4.5 ps, cooled it to 1400 K in 9 ps and then to 100 K, and relaxed it. r²SCAN in VASP at 420 eV (PAW, Γ point, dipole correction) then relaxed it for up to 12 steps, towards 0.12 eV/Å. Atoms tagged 0 stayed where the potentials put them, and those tagged 2 moved as one body. A threshold shift is the vacuum step of a blank, which is the same stack with a layer of HfO₂, less this stack's. The learned potential is poor for open 4f shells, so it melted Y in place of Dy, and only the DFT relaxation tells the two apart. There Dy is trivalent, with its 4f electrons held in the core, so their levels are left out of the gap. The learned potential is poor for open 4f shells, so it melted Y in place of Gd, and only the DFT relaxation tells the two apart. There Gd is trivalent, with its 4f electrons held in the core, so their levels are left out of the gap. Our DFT code has no PAW file of Eu, Gd or Yb with 4f in the core, so VASP calculated these cells. The undoped ones are our DFT code's.", "check_against_measurements": "This method missed its check: for six elements, differences between mean shifts were 0.32 V off, where 0.25 was allowed and predicting no change gives 0.44. That supports a large change's direction, and not its size. The other quantities are unchecked. Measured with Dy alone, in other stacks: about −0.25 V from a 1 nm cap, of which an unknown share reached the interface (Van Elshocht et al., Journal of Vacuum Science and Technology B 27, 209, 2009). Measured with Gd alone, in other stacks: about −0.35 V from a cap of unknown dose, though +0.11 V without the gate's silicon overlayer (Caraveo-Frescas et al., Applied Physics Letters, 2012).", "limits": "There is no silicon channel, gate metal or fixed charge, and the layer was put at the interface by hand. The potentials have no explicit long-range electrostatics. PET-MAD's energies favour large dipoles more than r²SCAN's do, so it probably exaggerates differences between layers. The slab's free faces can set its gap. The melt's height is fixed by an assumed volume for each oxide, which the added thickness mostly repeats.", "note": "This is one small glass. Its step scatters from glass to glass by 0.6 to 1.2 V, depending on the layer, so only the mean of many is a prediction. A state's shares are of its weight inside VASP's PAW spheres, and another division would give other shares.", "caution": "Some of these results are doubtful; see the notes after them.", "zero_of_the_shifts": "The blank only adds HfO₂ to HfO₂, which should shift nothing, yet its vacuum step lies 0.26 ± 0.05 V from that of the stack with no layer, for an unknown cause. So the zero of these shifts is unsure by about that much, and those from the blank were mostly more negative than the measured ones.", "threshold_shift_of_all_cells_V": {"mean": -0.475, "standard_error": 0.069, "cells": 128, "mean_from_the_stack_with_no_layer": -0.21}, "r2SCAN": {"vacuum_step_hafnia_less_silica_eV": -1.007, "slab_gap_eV": 4.426, "highest_filled_state_shares": {"Si": 0.0, "O": 0.92, "Hf": 0.04, "Dy": 0.02, "Gd": 0.02}, "lowest_empty_state_shares": {"Si": 0.0, "O": 0.15, "Hf": 0.75, "Dy": 0.01, "Gd": 0.08}, "threshold_shift_V": -0.846, "largest_force_left_eV_per_angstrom": 1.226, "dopants": {"Dy": {"effective_coordination_number": 5.43, "oxygen_bond_angstrom": 2.279, "share_of_its_oxygens_on_Si": 0.25, "share_of_its_oxygens_on_Hf": 0.67}, "Gd": {"effective_coordination_number": 5.23, "oxygen_bond_angstrom": 2.306, "share_of_its_oxygens_on_Si": 0.28, "share_of_its_oxygens_on_Hf": 0.68}}, "Si_O_Si_bridges": 45, "oxygens_on_one_Si": 7, "O_O_bonds": 0}, "structure_from_the_learned_potentials": {"cell_angstrom": [10.5, 10.5, 29.0], "elements": "Si Si Si O O O O O Si O O O O O O O O O Si O Si O O O Si O O O O O Si O Si O O Si Si O Si Si Si O O O Si O O O Si O O Si O Si Si O O O O O O O O Si O O O Si Si O Si Si Hf O O Hf Hf O Hf O O O O O O Hf O Hf O Hf Hf O O Hf Hf O O O O Hf O O Hf O O O O Hf Hf Hf O Hf O O O O O Hf O O O O O Hf O Hf Hf O Hf O O O Hf O Hf O O O O O Hf O O O O O O O O Dy Dy O Gd O O Gd Gd O O Gd O O Gd Gd", "tags": "10100011001001011011010010101011010110001111011001101101000110010101100012212221222112122222121212221112112111221111212111212122111122222121112111111111111111111111", "positions_angstrom": [[6.099, 7.539, 11.166], [5.356, 6.507, 5.86], [5.53, 1.668, 9.238], [4.18, 5.397, 5.699], [1.628, 4.806, 5.628], [1.114, 8.47, 7.794], [6.46, 2.73, 13.848], [4.864, 3.904, 12.524], [8.049, 5.33, 6.072], [6.78, 2.412, 8.525], [7.857, 0.355, 11.833], [6.089, 2.103, 6.008], [2.906, 4.525, 7.923], [5.25, 2.638, 10.493], [0.042, 10.028, 5.995], [9.422, 4.735, 14.434], [5.038, 6.569, 11.936], [6.75, 5.894, 5.267], [2.852, 5.604, 9.124], [7.506, 6.877, 11.02], [1.043, 8.726, 6.202], [5.466, 8.003, 9.761], [2.514, 9.02, 5.643], [9.442, 9.755, 8.328], [0.349, 1.886, 9.481], [4.476, 9.098, 7.546], [6.05, 8.959, 12.05], [7.927, 3.803, 6.58], [0.994, 10.219, 12.773], [8.487, 1.21, 6.777], [0.366, 4.71, 10.348], [1.25, 1.222, 10.674], [0.017, 8.71, 8.952], [0.194, 4.696, 11.937], [3.513, 2.834, 5.986], [0.982, 1.281, 12.3], [8.663, 1.739, 11.467], [0.571, 7.324, 5.542], [4.574, 1.642, 6.359], [4.758, 7.742, 8.38], [5.983, 2.706, 12.086], [9.297, 1.746, 9.978], [5.954, 0.232, 9.946], [1.941, 2.241, 13.189], [0.358, 5.767, 5.98], [0.851, 3.407, 9.545], [0.748, 9.045, 10.375], [5.62, 6.753, 7.443], [9.351, 6.058, 8.506], [1.444, 5.837, 9.895], [9.345, 5.025, 9.766], [4.083, 9.208, 5.965], [3.834, 5.012, 10.271], [2.727, 6.953, 13.581], [9.804, 0.37, 7.199], [9.6, 7.443, 9.248], [4.896, 7.964, 5.241], [0.142, 5.61, 7.601], [4.504, 1.344, 7.964], [7.565, 2.93, 11.595], [2.916, 5.474, 12.811], [0.369, 1.413, 7.904], [4.37, 0.25, 5.542], [4.19, 5.209, 11.815], [9.456, 5.36, 5.245], [2.26, 8.017, 12.46], [3.315, 7.041, 8.547], [0.85, 8.756, 12.003], [6.279, 10.476, 11.519], [8.207, 6.273, 7.392], [3.06, 4.377, 6.3], [7.349, 2.369, 6.989], [6.283, 7.165, 18.113], [9.691, 5.11, 23.703], [6.194, 7.917, 23.758], [7.603, 10.085, 19.577], [0.944, 9.068, 23.327], [9.693, 10.36, 23.704], [7.942, 3.818, 23.332], [4.85, 2.819, 16.367], [0.943, 7.598, 21.937], [0.941, 5.074, 21.745], [2.691, 5.111, 23.698], [1.187, 1.397, 17.955], [6.408, 6.267, 16.201], [2.693, 1.235, 22.228], [7.523, 0.564, 17.832], [7.945, 9.067, 23.332], [6.19, 2.668, 23.759], [6.192, 1.231, 22.234], [0.942, 3.818, 23.326], [7.94, 2.347, 21.945], [2.419, 4.02, 18.838], [2.693, 6.485, 22.228], [8.199, 4.882, 19.619], [4.451, 10.324, 21.746], [0.224, 9.462, 17.919], [2.694, 7.921, 23.754], [4.448, 5.075, 21.747], [4.443, 3.818, 23.329], [9.749, 6.39, 20.046], [2.716, 1.086, 20.17], [6.18, 7.609, 14.782], [7.943, 7.598, 21.942], [5.78, 8.84, 19.496], [7.972, 8.428, 18.547], [7.942, 5.071, 21.748], [4.114, 10.01, 16.319], [0.967, 0.075, 16.387], [3.027, 2.724, 17.371], [4.445, 7.599, 21.94], [9.69, 1.232, 22.231], [2.697, 6.205, 20.208], [9.572, 0.682, 19.889], [9.768, 0.88, 15.859], [6.23, 5.943, 19.933], [7.942, 10.322, 21.749], [6.136, 2.171, 17.923], [6.192, 5.108, 23.706], [2.328, 9.01, 16.131], [7.138, 6.248, 13.737], [9.989, 3.906, 19.116], [0.941, 10.324, 21.744], [1.121, 10.481, 19.561], [9.696, 7.92, 23.755], [4.304, 10.171, 19.703], [4.446, 9.068, 23.329], [0.94, 2.347, 21.937], [1.005, 5.237, 19.53], [4.717, 3.237, 18.869], [6.11, 0.937, 20.065], [2.639, 9.206, 19.2], [6.194, 6.482, 22.232], [4.443, 2.349, 21.939], [9.692, 6.483, 22.23], [6.193, 10.358, 23.708], [2.694, 10.361, 23.697], [7.502, 3.137, 19.058], [2.691, 2.671, 23.753], [4.418, 6.175, 18.042], [4.254, 5.007, 19.612], [4.482, 0.681, 17.917], [9.693, 2.67, 23.756], [1.089, 6.359, 17.858], [5.428, 1.092, 12.38], [1.656, 6.458, 14.706], [2.722, 1.092, 15.877], [9.915, 1.829, 12.514], [10.136, 7.877, 12.52], [1.004, 4.302, 14.076], [9.318, 2.088, 17.967], [2.339, 3.804, 15.892], [2.857, 6.888, 16.602], [7.609, 2.671, 16.478], [8.068, 5.915, 17.957], [8.926, 6.148, 12.444], [7.401, 4.461, 15.117], [4.049, 7.379, 14.449], [7.494, 9.02, 15.101], [9.718, 7.442, 17.898], [5.132, 8.381, 16.771], [5.284, 0.33, 15.021], [4.197, 2.181, 14.36], [7.598, 0.66, 15.166]]}, "structure_after_r2SCAN": {"cell_angstrom": [10.5, 10.5, 29.0], "elements": "Si Si Si O O O O O Si O O O O O O O O O Si O Si O O O Si O O O O O Si O Si O O Si Si O Si Si Si O O O Si O O O Si O O Si O Si Si O O O O O O O O Si O O O Si Si O Si Si Hf O O Hf Hf O Hf O O O O O O Hf O Hf O Hf Hf O O Hf Hf O O O O Hf O O Hf O O O O Hf Hf Hf O Hf O O O O O Hf O O O O O Hf O Hf Hf O Hf O O O Hf O Hf O O O O O Hf O O O O O O O O Dy Dy O Gd O O Gd Gd O O Gd O O Gd Gd", "tags": "10100011001001011011010010101011010110001111011001101101000110010101100012212221222112122222121212221112112111221111212111212122111122222121112111111111111111111111", "positions_angstrom": [[6.129, 7.447, 11.06], [5.356, 6.507, 5.86], [5.542, 1.608, 9.193], [4.18, 5.397, 5.699], [1.628, 4.806, 5.628], [1.114, 8.47, 7.794], [6.106, 2.463, 13.749], [4.922, 3.933, 12.384], [8.049, 5.33, 6.072], [6.78, 2.412, 8.525], [7.92, 0.304, 11.662], [6.089, 2.103, 6.008], [2.906, 4.525, 7.923], [5.133, 2.5, 10.46], [0.042, 10.028, 5.995], [9.154, 4.702, 14.721], [5.037, 6.653, 12.006], [6.75, 5.894, 5.267], [2.884, 5.603, 9.12], [7.389, 6.578, 10.82], [1.043, 8.726, 6.202], [5.418, 8.019, 9.769], [2.514, 9.02, 5.643], [9.442, 9.755, 8.328], [0.301, 1.89, 9.46], [4.476, 9.098, 7.546], [6.304, 8.846, 11.927], [7.927, 3.803, 6.58], [0.677, 10.111, 12.764], [8.487, 1.21, 6.777], [0.417, 4.666, 10.375], [1.08, 1.073, 10.618], [0.017, 8.71, 8.952], [0.193, 4.599, 11.962], [3.513, 2.834, 5.986], [0.798, 1.149, 12.227], [8.594, 1.775, 11.41], [0.571, 7.324, 5.542], [4.574, 1.642, 6.359], [4.758, 7.742, 8.38], [5.835, 2.577, 12.034], [9.236, 1.905, 9.927], [6.052, 0.148, 9.769], [1.81, 2.09, 13.004], [0.358, 5.767, 5.98], [0.915, 3.358, 9.588], [0.665, 8.95, 10.421], [5.62, 6.753, 7.443], [9.351, 6.058, 8.506], [1.498, 5.792, 9.94], [9.403, 5.025, 9.783], [4.083, 9.208, 5.965], [3.949, 5.117, 10.23], [2.498, 6.802, 13.646], [9.804, 0.37, 7.199], [9.573, 7.452, 9.221], [4.896, 7.964, 5.241], [0.142, 5.61, 7.601], [4.504, 1.344, 7.964], [7.453, 2.891, 11.654], [2.94, 5.486, 12.759], [0.369, 1.413, 7.904], [4.37, 0.25, 5.542], [4.207, 5.236, 11.805], [9.456, 5.36, 5.245], [1.858, 7.82, 12.565], [3.315, 7.041, 8.547], [0.546, 8.618, 12.027], [6.374, 10.361, 11.326], [8.207, 6.273, 7.392], [3.06, 4.377, 6.3], [7.349, 2.369, 6.989], [5.528, 6.457, 17.748], [8.92, 4.147, 23.095], [5.423, 6.954, 23.15], [6.937, 9.188, 19.02], [0.173, 8.105, 22.719], [8.922, 9.397, 23.096], [7.17, 2.854, 22.724], [4.304, 2.174, 16.142], [0.172, 6.635, 21.329], [0.17, 4.111, 21.137], [1.92, 4.147, 23.09], [0.595, 0.572, 17.469], [5.788, 6.08, 15.717], [1.922, 0.271, 21.62], [6.83, -0.257, 17.298], [7.174, 8.104, 22.724], [5.418, 1.704, 23.151], [5.421, 0.268, 21.626], [0.171, 2.855, 22.719], [7.169, 1.383, 21.337], [1.677, 3.215, 18.418], [1.922, 5.521, 21.621], [7.458, 4.087, 19.034], [3.68, 9.36, 21.138], [-0.448, 8.726, 17.12], [1.922, 6.957, 23.146], [3.677, 4.111, 21.139], [3.672, 2.855, 22.721], [8.913, 5.4, 19.606], [1.999, 0.017, 19.564], [5.917, 7.224, 14.211], [7.172, 6.634, 21.335], [5.276, 7.928, 19.265], [7.361, 7.568, 17.934], [7.171, 4.108, 21.14], [3.519, 9.286, 15.713], [0.408, -0.476, 15.746], [2.434, 1.857, 17.104], [3.674, 6.635, 21.332], [8.919, 0.269, 21.623], [1.899, 5.454, 19.536], [8.878, -0.273, 19.334], [9.233, 0.455, 15.369], [5.518, 5.096, 19.399], [7.171, 9.359, 21.141], [5.491, 1.351, 17.603], [5.421, 4.145, 23.098], [1.677, 8.441, 15.574], [6.972, 5.772, 13.524], [9.245, 3.11, 18.463], [0.17, 9.36, 21.137], [0.38, 9.537, 18.934], [8.925, 6.956, 23.147], [3.631, 9.145, 19.008], [3.675, 8.105, 22.721], [0.169, 1.384, 21.33], [0.132, 4.466, 18.935], [3.994, 2.372, 18.563], [5.361, 0.002, 19.449], [1.865, 8.14, 18.64], [5.423, 5.518, 21.624], [3.672, 1.385, 21.331], [8.921, 5.52, 21.622], [5.422, 9.395, 23.1], [1.923, 9.397, 23.089], [6.826, 2.263, 18.724], [1.92, 1.707, 23.145], [3.796, 5.316, 17.499], [3.464, 4.174, 19.072], [3.668, 0.001, 17.436], [8.922, 1.706, 23.148], [-0.023, 5.643, 17.352], [5.456, 0.849, 12.21], [1.57, 6.045, 14.716], [2.246, 0.41, 15.366], [9.826, 1.865, 12.476], [9.762, 7.799, 12.477], [0.668, 4.016, 14.188], [8.68, 1.256, 17.545], [1.805, 3.019, 15.662], [1.985, 6.653, 17.021], [7.036, 1.978, 16.188], [7.303, 5.026, 17.287], [8.791, 5.866, 12.322], [6.985, 4.07, 15.133], [3.816, 7.534, 14.284], [7.305, 8.363, 14.956], [8.781, 6.844, 16.472], [4.105, 7.895, 17.068], [4.913, -0.298, 14.676], [3.841, 1.672, 14.139], [7.127, 0.19, 14.774]]}, "notes_on_the_results": {"known_limit": "Where our DFT code holds a lanthanide's 4f shell in the core, it uses pslibrary's PAW files with an added f projector. That projector was set by agreement with VASP, so a repeat in VASP isn't wholly independent. "}, "run_times": ["melt and quench of 2 cells with the learned potential PET-MAD, 64 runs (164 atoms): 1,963 to 4,196 s each on 4 vCPUs (AMD EPYC, Intel Xeon).", "r²SCAN relaxation in VASP, 128 runs (164 atoms): 984 to 3,728 s each on 16 vCPUs (AMD EPYC, Intel Xeon).", "HSE06 single point in VASP, 4 runs (164 atoms): 1,331 to 1,927 s each on 16 vCPUs (AMD EPYC, Intel Xeon)."]}